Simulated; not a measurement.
{"formula": "Cr2GaC", "space_group": "P6_3/mmc", "property": "altermagnetism and spin splitting", "method": {"name": "r²SCAN", "program": "dft", "known_error": "Its classing of a given order agreed with a second analysis for all 137 antiferromagnets in our tests, so it is as sure as the calculated order and structure."}, "notes": ["In the calculated order, spins are opposed in all of the Cr–Cr pairs at 2.69 Å and in none at 2.96 Å. The real crystal's pattern can be another.", "The remaining notes are on the crystal's structure and ground state.", "r²SCAN can give a metal moments that are too large, or that the real one lacks, and can choose the wrong order."], "values": {"is_altermagnet": false, "largest_spin_moment_within_a_sphere_μB": 1.84, "best_other_order_less_best_altermagnet_meV_per_magnetic_atom": -174}, "structure": {"cell": {"a": 2.963, "c": 12.474}, "sites": [["Cr", "4f", "1/3", "2/3", 0.5834], ["Ga", "2c", "1/3", "2/3", 0.25], ["C", "2a", 0, 0, 0]], "relaxed_in": "r²SCAN", "starting_structure": "a calculated one from the Materials Project"}, "ground_state": {"method": "r²SCAN", "program": "dft", "energy_above_hull_meV_per_atom": 0, "magnetic_order": "antiferromagnetic"}, "notes_on_the_results": {"notes": ["It isn't an altermagnet, since an inversion takes one spin's atoms to the other's, which makes the two spins' bands the same at every k-point. Of the orders that were searched, the best altermagnet lies 174 meV per Cr higher. That compares the best order of each sort on the structure and k-points of the search's rougher runs, and so leaves out what each gains by relaxing."]}}